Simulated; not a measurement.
{"formula": "LaTiPt2Al", "space_group": "I-4m2", "property": "Bader charges", "method": {"name": "r²SCAN, with Bader's analysis of the density", "program": "our DFT code", "known_error": "In our tests on over 100 crystals, our DFT code's and VASP's mean charges of an element differed by 0.01 e in the median, and by about 0.3 e at most, in perchlorates, where our DFT code's match a calculation with all the electrons."}, "notes": ["A Bader charge is not an oxidation state: in a salt it's usually smaller, and in an alloy it also counts how the atoms share the space.", "Our own script averages the atoms' charges, and gives any maximum of the density on a bond between two like atoms of a non-metal or metalloid to those atoms.", "Electrons between the atoms, as in an electride, count as an atom's unless the density has a maximum there.", "The values leave out spin–orbit coupling."], "structure": {"cell": {"a": 4.172, "c": 11.534}, "sites": [["La", "2a", 0, 0, 0], ["Ti", "2c", 0, 0.5, 0.25], ["Pt", "4e", 0, 0, 0.3816], ["Al", "2d", 0, 0.5, 0.75]], "relaxed_in": "r²SCAN", "starting_structure": "a calculated one from the Alexandria database"}, "values": {"mean_charges_e": {"La": 1.6, "Ti": 1.41, "Pt": -2.37, "Al": 1.72}, "mean_basin_volumes_Å3": {"La": 21.3, "Ti": 11.0, "Pt": 30.1, "Al": 8.0}}, "ground_state": {"method": "r²SCAN", "program": "our DFT code", "energy_above_hull_meV_per_atom": 7, "magnetic_order": "none"}, "run_times": {"this_property": ["Our DFT code, r²SCAN single point with Bader charges (5 atoms, 864 k-points): 24 s on 4 vCPUs (AMD EPYC)."]}}